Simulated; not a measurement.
{"material": "amorphous Al₀.₉Si₀.₁O₁.₅₅ on SiGe", "family": "amorphous insulators on silicon, germanium and other cubic channels", "design": {"channel": "SiGe", "host": "Al", "guest": "Si", "share": 0.1, "nitrogen": 0}, "what": "band alignment of amorphous Al₀.₉Si₀.₁O₁.₅₅ and SiGe(001), as the mean of 10 stacks", "method": "A stack is periodic, with two abrupt interfaces on SiGe(001), and has no native oxide, interlayer or hydrogen. No fixed charge is added. The insulator has just enough extra anions to take the electrons of the faces' cut bonds. The channel is an unstrained, ordered cell of eight atoms, and not a random alloy. The insulator was melted and quenched between the faces by the learned potential PET-MAD, with every mass set to 25 u, under restraints that keep the channel whole, its back bonds free of anions, the anions apart and the film unpolarised. Then r²SCAN relaxed it for up to about eight steps at one k-point, with the channel's inner planes held, and lined up the two sides by the potentials at their atoms. The insulator's edges are medians over 6 cells of the glass alone, which PET-MAD quenched and r²SCAN relaxed. They are from PBE0 with 1/ε∞ of exact exchange, in one snapshot of PET-MAD's zero-point and 300 K vibrations. The channel's edges are HSE06's at r²SCAN's lattice, with the valence edge raised as spin–orbit coupling raises r²SCAN's. The code is our DFT code, but for the channel's lattice and spin–orbit shift and the glass's ε∞, which are VASP's. VASP is version 6.6.1, in our patched build r9 for the channel, and our patched build r10 for the permittivity. Stacks and cells of the glass are tested by their structures, with limits of our own, and those that fail are left out of the means. A stack fails if no chain of bonds leads through its insulator, if it holds a molecule of N₂, or if it partly crystallised. A cell of the glass fails for either of the last two reasons, and also counts as partly crystallised if neighbouring cations' bond-order vectors q₆ overlap by over 0.5 on average. One with a bond between two anions is also run in r²SCAN on 2×2×2 k-points, and fails unless it has a gap of at least 0.5 eV there. Any that fail several tests are counted under only one. The method's own check against measurements was made without these tests. PET-MAD gives forces in two ways, as the gradient of its energy and by a quicker direct prediction, which needn't agree with it. The glass alone was quenched with the gradient. The stacks, and the glasses in the method's own check against measurements, were quenched with the direct forces. On average, the middles of the stacks' films are 94% as dense as the glass. In 3 of the 10 stacks that count, the potential bends inside the channel as if that had lost electrons to the film. The optical permittivity is from r²SCAN in VASP.", "check_against_measurements": {"summary": "This method failed its check, against internal photoemission from one group on 12 channels and photoemission from seven groups on silicon. Between channels, a change in the insulator's conduction edge over the channel's valence edge was 0.68 eV off (root mean square), where 0.5 was allowed and predicting no change gives 0.70. A change of insulator was 0.69 eV off for electrons, against 0.64, and 0.87 for holes, against 0.92. Without silica, both were about twice as far off as predicting no change. Against internal photoemission, the conduction edges of insulators other than silica lay 0.5 eV too low on silicon, on average, and 0.5 eV too high on germanium. Barriers for holes were 0.7 eV too high on average, and Al₂O₃'s and HfO₂'s on silicon 0.9 to 2.3 eV too high. Nine of the alloy channels weren't compared, SiGe among them. The channel's gap, which the barrier for electrons subtracts, is unchecked, as are the density, the permittivity and the bonds.", "properties": {}}, "caveats": ["The potential feels no long-range field, and it sets where the ions near the interface end up, and so the interface's dipole. Melting eight pairs again in r²SCAN moved their mean barriers by up to 0.7 eV, and the standard errors leave that out.", "A stack has a gap if r²SCAN gives it over 0.3 eV at its one k-point. The others are averaged in, and the mean is unsound if they are the majority.", "By our own rule, a cell is partly crystallised if its cations' strongest Bragg peak is over half a perfect crystal's. Glassy ones have 0.15 to 0.4 of it, and some lie between.", "The hybrid's gaps of these glasses can miss those of real films by about 2 eV either way. Silica's is 9.9 eV against a measured 8.9 (Afanas'ev and Stesmans, 2000)."], "percent_of_stacks_with_a_gap": 80.0, "channel_gap_ev": 0.881, "values": {"electron_barrier_ev": 2.178, "hole_barrier_ev": 4.377, "insulator_gap_ev": 7.435, "density_g_cm3": 2.859, "optical_permittivity": 2.587}, "standard_errors_of_sampling": {"electron_barrier_ev": 0.137, "hole_barrier_ev": 0.174, "insulator_gap_ev": 0.129, "density_g_cm3": 0.05, "optical_permittivity": 0.032}, "standard_deviation_between_stacks_ev": 0.428, "with_the_glass_edges_from": {"r2scan": {"electron_barrier_ev": 1.3, "hole_barrier_ev": 2.344}, "hse06": {"electron_barrier_ev": 1.528, "hole_barrier_ev": 3.199}, "dielectric_dependent_pbe0_at_rest": {"electron_barrier_ev": 2.31, "hole_barrier_ev": 4.524}}, "tests_of_the_structures": {"stacks": {"calculated": 10, "passed": 10}, "cells_of_the_glass": {"calculated": 6, "passed": 6}}, "definitions": "The barrier for holes is the channel's valence edge less the insulator's, and that for electrons is the insulator's conduction edge less the channel's. By our own rule, the glass's valence edge passes over one filled level for every 20 anions, which in oxides usually puts it 0.2 to 0.7 eV under the highest, and with nitrogen can put it further. Its conduction edge passes over up to as many empty levels that are spread over fewer than ten atoms.", "run_times": ["r²SCAN and HSE06 on the channel's crystal in our DFT code (8 atoms): 40 s on 16 vCPUs (AMD EPYC).", "melt and quench of the insulator on the channel with PET-MAD, 10 runs (247 atoms): 710 to 1,237 s each on 16 vCPUs (AMD EPYC, Intel Xeon).", "r²SCAN relaxation of the stack in our DFT code, 10 runs (247 atoms): 106 to 240 s each on 16 vCPUs (AMD EPYC).", "melt, quench and vibrations of the glass with PET-MAD, on its energy's gradient, 6 runs (125 atoms): 4,463 to 4,611 s each on 4 vCPUs (AMD EPYC).", "r²SCAN relaxation of the glass in our DFT code, 6 runs (125 atoms): 143 to 1,448 s each on 16 vCPUs (AMD EPYC, Intel Xeon).", "levels of the glass in our DFT code, once with HSE06 and twice with dielectric-dependent PBE0, 6 runs (125 atoms): 157 to 767 s each on 16 vCPUs (AMD EPYC, Intel Xeon)."]}